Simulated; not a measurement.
{"formula": "LuNi", "space_group": "Pnma", "property": "relaxed structure and ground state", "method": {"name": "RPBE", "program": "dft", "in_general": "The crystal is relaxed with density functional theory in a plane-wave PAW code, using RPBE, a GGA functional, with spin. DFT starts from a learned potential's guess (PET-MAD or PET-OMat) where that lies near the starting structure, and from the starting structure too where the guess goes far. A few collinear magnetic orders are tried wherever a moment survives, and the relaxation keeps the starting symmetry unless such an order lowers it. All this is at 0 K, for perfectly ordered crystals, without zero-point energy, spin–orbit coupling, a Hubbard U or long-range dispersion forces."}, "structure": {"cell": {"a": 7.044, "b": 4.102, "c": 5.419}, "sites": [["Lu", "4c", 0.1796, 0.25, 0.1318], ["Ni", "4c", 0.036, 0.25, 0.626]], "relaxed_in": "RPBE", "starting_structure": "a calculated one from the Materials Project", "before_relaxation": {"space_group": "Pnma", "cell": {"a": 6.887, "b": 4.015, "c": 5.297}, "sites": [["Lu", "4c", 0.1798, 0.25, 0.1321], ["Ni", "4c", 0.0355, 0.25, 0.626]]}}, "values": {"volume_Å3_per_atom": 19.57, "density_g_per_cm3": 9.91, "formation_energy_eV_per_atom": -0.481, "band_gap_eV": 0.0, "magnetic_order": "none"}, "notes_on_the_results": {"notes": ["Relaxed LuNi: space group Pnma, 8 atoms in the primitive cell, 19.57 Å³ per atom, 9.91 g/cm³", "Neighbours: Lu has 7 Ni (1 at 2.86, 5 at 2.87 and 1 at 2.92 Å) and 6 Lu (4 at 3.54 and 2 at 3.56 Å). Ni has 2 Ni at 2.52 Å (109° apart) and 7 Lu (1 at 2.86, 5 at 2.87 and 1 at 2.92 Å).", "Formation energy: −0.481 eV per atom, from hcp Lu (space group P6_3/mmc) and ferromagnetic fcc Ni (space group Fm-3m).", "Magnetism: no moments. No lower state came from starting with parallel or opposed spins.", "Band gap (RPBE): none, so it is a metal. The density of states at the Fermi level, averaged over about 0.1 eV, is 0.63 per eV per atom."]}, "run_times": {"this_calculation": ["RPBE single point, 11 runs (8 atoms): from 8 s (72 k-points, spin-polarised) to 61 s (210 k-points, spin-polarised, light settings) on 4 vCPUs, summing to 5.5 min.", "RPBE single point, 2 runs (16 atoms, spin-polarised, light settings): 11 s (128 k-points) and 15 s (112 k-points) on 16 vCPUs.", "RPBE relaxation (8 atoms, 280 k-points, 6 steps): 17 s on 4 vCPUs (AMD EPYC).", "RPBE single point with band energies (8 atoms, 280 k-points, bands at 250 k-points): 28 s on 4 vCPUs (AMD EPYC).", "Together these used 32 vCPU-minutes."]}}